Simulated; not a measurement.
{"formula": "NbAl3", "space_group": "I4/mmm", "property": "relaxed structure and ground state", "method": {"name": "OFR2", "program": "VASP 6.6.1", "in_general": "The crystal is relaxed with density functional theory in VASP, a plane-wave PAW code, using OFR2, a meta-GGA functional that takes the density's Laplacian in place of the orbitals' kinetic energy, with spin. DFT starts from a learned potential's guess (PET-MAD or PET-OMat) where that lies near the starting structure, and from the starting structure too where the guess goes far. A few collinear magnetic orders are tried wherever a moment survives, and the relaxation keeps the starting symmetry unless such an order lowers it. All this is at 0 K, for perfectly ordered crystals, without zero-point energy, spin–orbit coupling, a Hubbard U or long-range dispersion forces. VASP gives the energies, forces and stresses, and our own optimiser moves the atoms and the cell, with the stress corrected for the finite cutoff. In our tests 14 of 17 magnets with up to four atoms gave a result, for 4 to 38 core-hours each, and most larger ones hadn't after three hours on 16 CPUs. Its stress missed its energy's slope by enough to move the volumes of elemental H, Mn and Fe by 4 to 5%, and its forces on Zr were noisy by up to 0.08 eV/Å. Two elements that it doesn't take here converged in it to energies that seem too low by over 0.1 eV per atom, and a compound could do the same.", "caveats": ["In our tests this functional took one or more elements, which it isn't run on, to energies that seem too low by over 0.1 eV per atom. A compound could do the same."]}, "structure": {"cell": {"a": 3.826, "c": 8.557}, "sites": [["Nb", "2a", 0, 0, 0], ["Al", "2b", 0, 0, 0.5], ["Al", "4d", 0, 0.5, 0.25]], "relaxed_in": "OFR2", "starting_structure": "a calculated one from the Materials Project", "before_relaxation": {"space_group": "I4/mmm", "cell": {"a": 3.834, "c": 8.585}, "sites": [["Nb", "2a", 0, 0, 0], ["Al", "2b", 0, 0, 0.5], ["Al", "4d", 0, 0.5, 0.25]]}}, "values": {"volume_Å3_per_atom": 15.66, "density_g_per_cm3": 4.61, "formation_energy_eV_per_atom": -0.447, "band_gap_eV": 0.0, "magnetic_order": "none"}, "notes_on_the_results": {"notes": ["Relaxed NbAl₃: space group I4/mmm, 4 atoms in the primitive cell, 15.66 Å³ per atom, 4.61 g/cm³", "Neighbours: Nb has 12 Al (4 at 2.71 and 8 at 2.87 Å) [cuboctahedron]. Al1 has 4 Nb at 2.71 Å and 8 Al at 2.87 Å [cuboctahedron]. Al2 has 8 Al (4 at 2.71 and 4 at 2.87 Å) and 4 Nb at 2.87 Å [cuboctahedron]. The shortest Nb–Nb distance is 3.83 Å.", "Formation energy: −0.447 eV per atom, from bcc Nb (space group Im-3m) and fcc Al (space group Fm-3m).", "Magnetism: no moments survive from a start with parallel spins.", "Band gap (OFR2): none, as the valence and conduction bands overlap, by at least 0.32 eV. The density of states at the Fermi level, averaged over about 0.1 eV, is 0.15 per eV per atom."]}, "run_times": {"this_calculation": ["VASP, OFR2 single point (4 atoms, 75 k-points, spin-polarised, light settings): 11 min on 4 vCPUs (AMD EPYC).", "The learned potential PET-OMat, finite-difference Hessian to precondition DFT's relaxation, 3 runs (4 atoms): 8 to 9 s each on 4 vCPUs (AMD EPYC), summing to 26 s.", "VASP, OFR2 relaxation, 2 runs (4 atoms, 3 steps): 2.7 min (147 k-points) and 6.3 min (400 k-points) on 4 vCPUs (AMD EPYC).", "VASP, OFR2 relaxation (4 atoms, 2,025 k-points, 3 steps): 3.6 min on 16 vCPUs (Intel Xeon).", "VASP, OFR2 single point with band energies (4 atoms, 800 k-points, bands at 743 k-points): 11 min on 4 vCPUs (AMD EPYC).", "Together these used 3.1 vCPU-hours."]}}